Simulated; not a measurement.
{"formula": "ScMgSb", "space_group": "P4/nmm", "property": "Mössbauer parameters", "of": {"nucleus": "121Sb"}, "method": {"name": "r²SCAN", "program": "dft", "known_error": "In our tests its isomer shifts missed 16 measured ones by 0.5 mm/s on average, and its quadrupole couplings missed 83 measured ones of various elements, three of them Sb's, by 10% in the median."}, "notes": ["The parameters are for atoms at rest. Velocities are for the γ ray of 37.13 keV. The coupling is eQVzz, for the ground level's tabulated quadrupole moment Q of −543 mb (Stone, IAEA, INDC(NDS)-0833, 2021).", "The hyperfine field rests on the calculated magnetic order, leaves out its orbital and dipolar parts, and isn't given as a value. At Sb in Pd₂MnSb it was 15% too large (Phys. Rev. C 13, OSTI 7362589).", "The isomer shift is against InSb, from the density at the nucleus by a straight line that is fitted to the measured shifts of 16 sites. In our tests that line put InSb itself at +0.47 mm/s, and not at zero. How well it ranks similar crystals hasn't been tested.", "Spin–orbit coupling is left out, which can move the gradients at and beside Sb. In our tests it moved some heavy elements' by next to nothing, and Bi's in Bi₂Se₃ by over half.", "The gradients are those of the magnetic state, whose order, uneven filling of the orbitals or slight distortion can give a site a gradient or an asymmetry that the structure's symmetry forbids.", "The remaining notes are on the crystal's structure and ground state.", "r²SCAN can give a metal moments that are too large, or that the real one lacks, and can choose the wrong order."], "caution": "The crystal's structure or ground state is in some doubt; see the notes after the results.", "structure": {"origin_choice": 2, "cell": {"a": 4.463, "c": 7.215}, "sites": [["Sc", "2a", 0.75, 0.25, 0], ["Mg", "2c", 0.25, 0.25, 0.3257], ["Sb", "2c", 0.25, 0.25, 0.724]], "relaxed_in": "r²SCAN", "starting_structure": "a calculated one from the Alexandria database"}, "values": {"sites": {"Sb": {"isomer_shift_mm_per_s": 1.57, "quadrupole_coupling_mm_per_s": 1.89, "Vzz_1e21_V_per_m2": -4.31, "asymmetry": 0, "Vzz_axis": "along c (towards a neighbouring Mg)", "contact_hyperfine_field_T": null}}}, "ground_state": {"method": "r²SCAN", "program": "dft", "energy_above_hull_meV_per_atom": 92, "magnetic_order": "ferromagnetic", "kind_of_order_is_decided_in_this_method": false}, "notes_on_the_results": {"notes": ["At Sb the calculation gives a contact hyperfine field of −2.9 T, counted as positive along the crystal's net spin moment.", "By Löwdin's projections, Sb's valence shell holds 1.69 s and 4.45 p electrons, of which the p orbital along the axis of Vzz holds 1.50 electrons, and the two across it 1.48 each on average. These counts move charge from anions to cations, so they compare only between sites with like neighbours, and to about 0.03 electron. In our tests an imbalance of under 0.2 electron followed the gradient poorly. In a few test crystals an s electron was worth about −19 mm/s of shift, and a p electron +1.", "The remaining notes are on the crystal's structure and ground state.", "The magnetic order is undecided, since the lowest states are too close to rank with confidence."]}, "run_times": {"this_property": ["r²SCAN single point with electric field gradients, 2 runs (6 atoms, spin-polarised): 21 s (1,200 k-points) and 43 s (2,592 k-points) on 16 vCPUs (AMD EPYC).", "r²SCAN single point (6 atoms, 800 k-points, spin-polarised): 28 s on 4 vCPUs (AMD EPYC).", "Together these used 19 vCPU-minutes."]}}